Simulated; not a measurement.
{"formula": "Co3Ga", "space_group": "Pmmn", "property": "band gap", "method": {"name": "HSE06, without phonons or spin–orbit coupling", "program": "dft", "known_error": "In our tests HSE06 closed several narrow gaps, of up to 0.3 eV, and an optical one of 0.75 eV. A zero can also be false where the real crystal has a lower symmetry."}, "notes": ["The remaining notes are on the crystal's structure and ground state.", "r²SCAN puts the magnetic metals Cr, Fe and Co too low in energy beside many of their compounds, so one that has been made can seem unstable, most of all where that element is among its competing phases.", "r²SCAN can give a metal moments that are too large, or that the real one lacks, and can choose the wrong order."], "values": {"band_gap_eV": 0.0}, "structure": {"origin_choice": 2, "cell": {"a": 4.163, "b": 4.951, "c": 4.408}, "sites": [["Co", "2a", 0.25, 0.25, 0.1628], ["Co", "4e", 0.25, 0.0037, 0.66], ["Ga", "2b", 0.25, 0.75, 0.1629]], "relaxed_in": "r²SCAN", "starting_structure": "a calculated one from the Open Quantum Materials Database"}, "ground_state": {"method": "r²SCAN", "program": "dft", "energy_above_hull_meV_per_atom": 60, "band_gap_eV": 0.0, "magnetic_order": "ferromagnetic"}, "notes_on_the_results": {"notes": ["Neither spin has a gap at the Fermi level in HSE06.", "The remaining notes are on the crystal's structure and ground state.", "Another structure of this formula, one built by analogy with a form of Fe₃Ga, in space group Fm-3m, lies 49 meV per atom below the crystal."]}, "run_times": {"this_property": ["HSE06 single point with band energies (8 atoms, 216 k-points, bands at 9 k-points, spin-polarised): 18 min on 16 vCPUs (AMD EPYC).", "HSE06 single point (8 atoms, 216 k-points, spin-polarised): 6.4 min on 16 vCPUs (Intel Xeon).", "Together these used 6.4 vCPU-hours."]}}